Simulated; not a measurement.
{"reaction": "Ti(NEtMe)4 + HF → TiF(NEtMe)3 + HNEtMe", "what": "Exchange of NEtMe in tetrakis(ethylmethylamido)titanium with HF, in the gas", "ligands": {"NEtMe": "ethylmethylamido"}, "about": "Each species is calculated as one uncharged molecule in vacuum, in its lowest form found, whatever its form in a real solid, liquid or vapour. Molecules are chosen to fill series, and some have never been made.", "series": ["Exchange of NEtMe in M(NEtMe)4 with HF, in the gas", "Exchange of X in TiX4 with HF, in the gas", "Exchange of NEtMe in Ti(NEtMe)4 with a co-reactant, in the gas"], "method": {"program": "The DFT code, in Gaussian basis sets, with all electrons and scalar relativity (X2C).", "structures": "Shapes, conformers and spins were searched with the learned potential OrbMol-v2. The lowest few of each spin were then relaxed in PBE0-D3(BJ), which also gave the harmonic vibrations. That used x2c-TZVPPall on C and H, and the energies' basis on other atoms.", "energies": "Single points on those structures, each with a search for lower electronic states, in x2c-TZVPPall (quadruple zeta from K on) with added diffuse functions, and with no counterpoise correction. Open shells are unrestricted, and so is a singlet where that lowers it. Each species has the spin that is lowest in ωB97M-V, which is the main method. ωB97M(2) is a double hybrid.", "thermal_terms": "An ideal gas at 1 bar, of rigid rotors with PBE0-D3(BJ)'s unscaled harmonic vibrations. The entropy of modes under about 100 cm⁻¹ is damped by Grimme's formula. Only one conformer counts, so entropies and free energies of floppy molecules are rough. All the methods share these terms, and the spin–orbit shift.", "charges_and_bond_orders": "Intrinsic charges and spin populations come from the DFT code's own form of intrinsic atomic orbitals, and bond orders are Wiberg–Mayer indices in similar orbitals.", "spin_orbit_coupling": "Only degenerate radicals' first-order lowering is counted, from their PBE0 orbitals, or for a free atom from the DFT code's built-in PBE atom."}, "check_against_measurements": "This reaction counts as unchecked, as the check had too few cases like it. On 30 measured exchange enthalpies (nearly all the mean, per ligand, of replacing all of a centre's halides, methyls or hydrides with HF or water), ωB97M-V is off by a mean of 5 kJ/mol (11%), and passes the marks that were set beforehand.", "check_of_the_search": "Of 139 random reactions that were searched again, with 2.5 times the effort and other random starts, 0 of 263 species and 2 of 32 saddles came out over 4 kJ/mol lower. The largest fall in a barrier was 41 kJ/mol (13%). The reaction enthalpies moved by a mean of 0.1 kJ/mol (0.04%). That leaves out 1 whose repeat hadn't ended.", "products_less_reactants": {"enthalpy_at_298_K_kJ_per_mol": {"ωB97M-V": -117.6, "PBE0-D3(BJ)": -112.0, "r²SCAN-D4": -123.2, "ωB97M(2)": -114.0}, "agreement": "The 4 values agree on its sign. They span 11 kJ/mol, or 10% of ωB97M-V's.", "its_parts_kJ_per_mol": {"ωB97M-V electronic energy": -123.9, "spin–orbit shift": 0.0, "PBE0-D3(BJ) zero-point energy": 11.7, "heating to 298 K": -5.3}, "PBE0-D3(BJ)_entropy_at_298_K_J_per_mol_K": 28, "ωB97M-V_Gibbs_energy_at_1_bar_kJ_per_mol": {"298 K": -126, "500 K": -133, "700 K": -140}, "D3(BJ)_dispersion's_part_of_PBE0's_value_kJ_per_mol": 20.6}, "barrier": {"path": "One step, in the reactant's spin, in which one molecule of the co-reactant binds to the centre, and passes a hydrogen to the leaving ligand's donor atom. No other mechanism was searched, and one may be faster. Any complex of the two reactants isn't calculated here. Where a Lewis acid meets a base such as NH3 or H2O, the barrier from their complex can be higher by 100 kJ/mol or more.", "search": "It's the lowest found in 48 tries with the learned potential OrbMol-v2, refined in PBE0-D3(BJ). Only the potential's own saddle, which lies close by, was followed downhill to both sides.", "check_against_measurements": "This kind of step is unchecked, as the check had no such case. A check on 9 measured activation energies (of β-hydride elimination from alkyls of B, Al and Ga, and of the decay of SiH4, Si2H6 and GeH4) missed its marks, as only 5 gave a saddle in PBE0. With ωB97M-V added for such saddles, 9 of the same cases give one, and ωB97M-V is off by a mean of 10 kJ/mol (6.3%), and most on Si2H6, whose saddle lies under its products. Its changes between like molecules are 83% off, and too few are clear for a verdict.", "notes": ["The saddle lies below the separate reactants, which first bind to each other."], "from_the_separate_reactants_to_the_saddle_without_tunnelling": {"enthalpy_at_298_K_kJ_per_mol": {"ωB97M-V": -39.8, "PBE0-D3(BJ)": -43.4, "r²SCAN-D4": -52.3, "ωB97M(2)": -40.9}, "agreement": "The 4 values agree on its sign. They span 13 kJ/mol, or 31% of ωB97M-V's.", "its_parts_kJ_per_mol": {"ωB97M-V electronic energy": -39.0, "spin–orbit shift": 0.0, "PBE0-D3(BJ) zero-point energy": 6.6, "heating to 298 K": -7.3}, "PBE0-D3(BJ)_entropy_at_298_K_J_per_mol_K": -170, "ωB97M-V_Gibbs_energy_at_1_bar_kJ_per_mol": {"298 K": 11, "500 K": 45, "700 K": 79}, "D3(BJ)_dispersion's_part_of_PBE0's_value_kJ_per_mol": -13.9}, "saddle_in_PBE0-D3(BJ)": {"imaginary_wavenumber_cm⁻¹": 270, "breaking": [{"bond": "F–H", "length_Å": 1.145, "order": 0.37}, {"bond": "Ti–N", "length_Å": 2.09, "order": 0.52}], "forming": [{"bond": "N–H", "length_Å": 1.263, "order": 0.45}, {"bond": "Ti–F", "length_Å": 2.788, "order": 0.07}], "moving_hydrogen's_intrinsic_charge_e": 0.36, "centre's_intrinsic_charge_e": 1.34, "atoms_Å": "Ti 0.000 0.000 0.000; C 3.831 0.994 -0.657; C 2.442 1.269 -1.216; N 1.392 1.244 -0.220; C 1.403 2.391 0.667; H 3.870 0.009 -0.188; H 4.122 1.735 0.088; H 4.574 1.019 -1.457; H 2.207 0.531 -1.984; H 2.440 2.250 -1.713; H 2.329 2.448 1.251; H 1.313 3.325 0.096; H 0.576 2.335 1.378; C -0.372 -3.405 1.483; C -0.596 -2.107 2.237; N 0.255 -0.997 1.819; C 1.617 -1.137 2.311; H -0.581 -3.277 0.419; H -1.028 -4.187 1.870; H 0.656 -3.758 1.585; H -0.446 -2.277 3.312; H -1.638 -1.793 2.129; H 1.622 -1.278 3.399; H 2.142 -1.988 1.865; H 2.189 -0.237 2.085; C -3.825 -0.262 -1.058; C -2.738 -0.078 -0.009; N -1.648 0.779 -0.420; C -1.996 2.164 -0.587; H -4.317 0.685 -1.285; H -4.589 -0.952 -0.695; H -3.412 -0.662 -1.985; H -3.176 0.296 0.927; H -2.326 -1.073 0.225; H -1.102 2.747 -0.807; H -2.452 2.568 0.326; H -2.699 2.314 -1.415; C -1.220 -2.844 -2.554; C -0.468 -1.521 -2.564; N 0.297 -1.268 -1.362; C 1.495 -2.067 -1.260; H -0.547 -3.695 -2.437; H -1.764 -2.980 -3.491; H -1.943 -2.870 -1.736; H 0.208 -1.497 -3.431; H -1.174 -0.700 -2.692; H 2.142 -1.927 -2.137; H 1.284 -3.139 -1.170; H 2.076 -1.782 -0.379; F -0.771 1.062 2.460; H -0.257 0.051 2.305"}}, "rates": {"method": "Transition-state theory for this one path, with no tunnelling or recrossing, for a free precursor molecule in 100 Pa of the co-reactant. It's capped where the step or its reverse would outrun the collisions of hard spheres 5 Å across. Where the two bind by over about 90 kJ/mol, most of the precursor can be held as their complex, and reacts more slowly than this. It's the forward rate alone, in the high-pressure limit, so a small molecule at a reactor's pressure can be far slower, and a surface far faster. The rates aren't checked against measurements, and an error of 10 kJ/mol changes one 8-fold at 300 °C. The methods share their entropies, whose error can be tenfold too, and isn't in the spread.", "200 °C": {"log10_of_the_rate_per_s": {"ωB97M-V": 5.5, "PBE0-D3(BJ)": 5.9, "r²SCAN-D4": 6.9, "ωB97M(2)": 5.7}, "spread_across_methods_in_powers_of_ten": 1.4, "in_ωB97M-V": {"set_by": "the saddle", "ΔH_kJ_per_mol": -41, "log10_of_the_prefactor_of_exp(−ΔH/RT)_per_s": 1.0}}, "300 °C": {"log10_of_the_rate_per_s": {"ωB97M-V": 4.9, "PBE0-D3(BJ)": 5.2, "r²SCAN-D4": 6.0, "ωB97M(2)": 5.0}, "spread_across_methods_in_powers_of_ten": 1.1, "in_ωB97M-V": {"set_by": "the saddle", "ΔH_kJ_per_mol": -42, "log10_of_the_prefactor_of_exp(−ΔH/RT)_per_s": 1.0}}, "400 °C": {"log10_of_the_rate_per_s": {"ωB97M-V": 4.4, "PBE0-D3(BJ)": 4.7, "r²SCAN-D4": 5.4, "ωB97M(2)": 4.5}, "spread_across_methods_in_powers_of_ten": 1.0, "in_ωB97M-V": {"set_by": "the saddle", "ΔH_kJ_per_mol": -42, "log10_of_the_prefactor_of_exp(−ΔH/RT)_per_s": 1.1}}}, "species": [{"species": "Ti(NEtMe)4", "name": "tetrakis(ethylmethylamido)titanium", "formula": "C12H32N4Ti", "spin": "singlet", "starts_relaxed": {"by the learned potential": 48, "by DFT, until clearly higher": 2}, "in_PBE0-D3(BJ)": {"bonds_to_the_centre": [{"ligand": "NEtMe", "count": 4, "distances_Å": {"Ti–N": 1.903}, "bond_order": 0.96, "relaxed_force_constant_N_per_m": 300, "ligand's_intrinsic_charge_e": -0.33}], "angles_degrees": {"N–Ti–N": [109, 110]}, "centre's_charge_e": {"intrinsic": 1.32, "Bader": 2.12}, "dipole_moment_D": 0.1, "highest_filled_level_eV": -5.7, "orbital_gap_eV": 5.26, "zero_point_energy_kJ_per_mol": 1155.6, "entropy_at_298_K_J_per_mol_K": 714, "strongest_harmonic_infrared_bands_[cm⁻¹,km/mol]": [[910, 160], [1018, 405], [2959, 164], [2969, 560], [3120, 181]], "atoms_Å": "Ti 0.000 0.000 0.000; C 3.824 1.124 -0.043; C 2.542 1.394 -0.819; N 1.346 1.345 -0.012; C 1.185 2.476 0.869; H 3.786 0.136 0.421; H 3.981 1.861 0.747; H 4.691 1.159 -0.706; H 2.448 0.657 -1.621; H 2.617 2.377 -1.309; H 1.965 2.529 1.641; H 1.209 3.425 0.314; H 0.224 2.422 1.387; C 0.140 -3.539 1.696; C -0.631 -2.227 1.670; N 0.192 -1.040 1.581; C 1.014 -0.799 2.735; H 0.758 -3.638 0.803; H -0.550 -4.386 1.731; H 0.790 -3.607 2.569; H -1.272 -2.167 2.564; H -1.315 -2.242 0.812; H 0.414 -0.781 3.658; H 1.794 -1.560 2.870; H 1.516 0.165 2.644; C -4.020 -0.152 0.178; C -2.849 0.539 0.865; N -1.727 0.800 -0.004; C -1.958 1.853 -0.962; H -4.423 0.451 -0.638; H -4.830 -0.333 0.887; H -3.706 -1.112 -0.237; H -3.200 1.484 1.309; H -2.505 -0.082 1.696; H -1.040 2.071 -1.518; H -2.271 2.785 -0.469; H -2.729 1.597 -1.701; C -1.557 -2.440 -2.688; C -0.692 -1.188 -2.681; N 0.198 -1.095 -1.547; C 1.332 -1.982 -1.619; H -0.953 -3.349 -2.703; H -2.205 -2.459 -3.567; H -2.189 -2.468 -1.798; H -0.107 -1.145 -3.613; H -1.345 -0.311 -2.686; H 1.948 -1.775 -2.507; H 1.047 -3.042 -1.659; H 1.973 -1.857 -0.742"}}, {"species": "HF", "name": "hydrogen fluoride", "formula": "HF", "smiles": "F", "spin": "singlet"}, {"species": "TiF(NEtMe)3", "name": "tris(ethylmethylamido)fluorotitanium", "formula": "C9H24FN3Ti", "spin": "singlet", "starts_relaxed": {"by the learned potential": 48, "by DFT, until clearly higher": 2}, "in_PBE0-D3(BJ)": {"bonds_to_the_centre": [{"ligand": "F", "count": 1, "distances_Å": {"Ti–F": 1.809}, "bond_order": 0.71, "relaxed_force_constant_N_per_m": 341, "ligand's_intrinsic_charge_e": -0.56}, {"ligand": "NEtMe", "count": 3, "distances_Å": {"Ti–N": 1.881}, "bond_order": 1.02, "relaxed_force_constant_N_per_m": 327, "ligand's_intrinsic_charge_e": -0.28}], "angles_degrees": {"F–Ti–N": [112], "N–Ti–N": [107]}, "centre's_charge_e": {"intrinsic": 1.4, "Bader": 2.17}, "dipole_moment_D": 2.44, "highest_filled_level_eV": -6.23, "orbital_gap_eV": 5.72, "zero_point_energy_kJ_per_mol": 874.3, "entropy_at_298_K_J_per_mol_K": 607, "strongest_harmonic_infrared_bands_[cm⁻¹,km/mol]": [[693, 173], [916, 150], [1014, 254], [2983, 500], [3124, 199]], "atoms_Å": "Ti 0.000 0.000 0.000; F 1.689 0.526 0.382; C -3.747 1.280 0.301; C -2.404 1.839 -0.144; N -1.279 1.263 0.554; C -1.095 1.748 1.903; H -3.789 0.204 0.122; H -3.925 1.453 1.364; H -4.563 1.752 -0.252; H -2.399 2.931 -0.009; H -2.276 1.652 -1.212; H -1.934 1.491 2.561; H -0.195 1.313 2.349; H -0.972 2.839 1.924; C -2.575 -2.901 0.857; C -1.608 -1.999 1.612; N -0.447 -1.622 0.841; C 0.546 -2.662 0.700; H -2.098 -3.832 0.544; H -3.429 -3.161 1.485; H -2.947 -2.395 -0.036; H -2.132 -1.089 1.912; H -1.288 -2.502 2.537; H 0.170 -3.531 0.147; H 1.419 -2.289 0.155; H 0.901 -3.013 1.679; C -2.257 -1.046 -3.096; C -0.863 -1.355 -2.569; N -0.264 -0.260 -1.844; C 0.229 0.814 -2.676; H -2.662 -1.902 -3.640; H -2.933 -0.815 -2.270; H -2.252 -0.194 -3.777; H -0.918 -2.218 -1.903; H -0.211 -1.641 -3.408; H 0.719 1.580 -2.066; H 0.972 0.453 -3.400; H -0.571 1.314 -3.235"}}, {"species": "HNEtMe", "name": "ethylmethylamine", "formula": "C3H9N", "smiles": "CCNC", "spin": "singlet"}], "run_times": ["search over shapes, conformers and spins, with the learned potential OrbMol-v2, 4 runs (2 to 49 atoms): 10 to 634 s each on 4 vCPUs (AMD EPYC).", "PBE0-D3(BJ) relaxations and vibrations, in the DFT code (49 atoms): 437 s on 32 vCPUs (AMD EPYC).", "single points in four functionals, with PBE0's charges and bond orders, in the DFT code, 2 runs (49 to 51 atoms): 184 to 202 s each on 32 vCPUs (AMD EPYC).", "PBE0-D3(BJ) relaxations and vibrations, in the DFT code, 2 runs (2 to 13 atoms): 4 to 25 s each on 4 vCPUs (AMD EPYC).", "single points in four functionals, with PBE0's charges and bond orders, in the DFT code, 2 runs (2 to 13 atoms): 9 to 39 s each on 4 vCPUs (AMD EPYC).", "PBE0-D3(BJ) relaxations and vibrations, in the DFT code (38 atoms): 559 s on 16 vCPUs (AMD EPYC).", "single points in four functionals, with PBE0's charges and bond orders, in the DFT code (38 atoms): 191 s on 16 vCPUs (AMD EPYC).", "search for the saddle point, with the learned potential OrbMol-v2 (51 atoms): 4,786 s on 4 vCPUs (AMD EPYC).", "PBE0-D3(BJ) saddle search and vibrations, in the DFT code (51 atoms): 404 s on 32 vCPUs (AMD EPYC)."]}